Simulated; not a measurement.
{"formula": "Bi2Ga4O9", "space_group": "Pbam", "property": "the elastic constants, and the bulk, shear and Young's moduli", "method": {"name": "small strains, starting from the crystal as relaxed in optB88-vdW", "program": "VASP 6.6.1", "run_in": "optB88-vdW", "as_run": ["VASP strained the relaxed crystal, in optB88-vdW."], "in_general": "The cell is strained slightly along each independent direction, its atoms are relaxed, and the elastic constants are read from the stresses, in the ground state's own method and magnetic order. The moduli are Hill's means for a dense polycrystal at 0 K. They say how a perfect crystal gives at first, and nothing of when it yields or breaks. Our DFT code, VASP or ABINIT gives the forces and stresses, and our own scripts fit the constants to them. Outside our DFT code they also relax the atoms, and they correct VASP's stress for its cutoff."}, "notes": ["VASP strained the relaxed crystal, in optB88-vdW."], "values": {"bulk_modulus_in_GPa": 93, "shear_modulus_in_GPa": 51, "Young's_modulus_in_GPa": 129}, "structure": {"cell": {"a": 7.979, "b": 8.418, "c": 5.975}, "sites": [["Bi", "4g", 0.1716, 0.3282, 0], ["Ga", "4e", 0, 0, 0.2577], ["Ga", "4h", 0.1485, 0.6643, 0.5], ["O", "2d", 0, 0.5, 0.5], ["O", "4g", 0.1501, 0.0667, 0], ["O", "4h", 0.1316, 0.0931, 0.5], ["O", "8i", 0.1283, 0.7916, 0.2416]], "relaxed_in": "optB88-vdW", "starting_structure": "a measured one from the Crystallography Open Database"}, "notes_on_the_results": {"notes": ["Elastic constants in GPa (atoms relaxed under strains of about 1%, x along a and y in the plane of a and b): C₁₁ = 123, C₁₂ = 70.0, C₁₃ = 54.8, C₂₂ = 148, C₂₃ = 62.7, C₃₃ = 199, C₄₄ = 60.7, C₅₅ = 41.7, C₆₆ = 69.1.", "A polycrystal, by Hill's mean: bulk modulus 92.6 GPa, shear modulus 51.0 GPa, Young's modulus 129 GPa, Poisson's ratio 0.27."]}, "run_times": {"this_calculation": ["The learned potential PET-OMat, finite-difference Hessian to precondition DFT's relaxation, 7 runs (30 atoms): 11 to 16 s each on 4 vCPUs (AMD EPYC), summing to 99 s.", "VASP, optB88-vdW relaxation in a fixed cell for the elastic constants, 7 runs (30 atoms, 48 k-points): from 5.5 min (2 steps) to 15 min (4 steps) on 32 vCPUs, summing to 65 min.", "Together these used 35 vCPU-hours."]}}